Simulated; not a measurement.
{"formula": "MgZnPdO4", "space_group": "Imma", "property": "shifts of the vibrations at Γ with pressure", "method": {"name": "harmonic modes at Γ, from force constants by perturbation theory in r²SCAN, in cells with 2% less and more volume, with the shape and atoms relaxed", "program": "The DFT code, with our own scripts for the modes and their slopes", "known_error": "In our tests on 14 insulators without moments, half of 62 measured slopes, all under 10 cm⁻¹ per GPa, were met within 0.4, and nine in ten within 1.1."}, "notes": ["A Grüneisen parameter is −d ln ν/d ln V, and a slope is that times the frequency over the bulk modulus, both at zero pressure and 0 K.", "In our tests, two codes' Grüneisen parameters differed by up to 0.15 for lines above 170 cm⁻¹, and mostly by up to 0.4 for those from 90 to 150, and none under 90 was compared. For a line near 90 cm⁻¹ that pressure softens fast, they were −5.9 and −4.4.", "Polar modes are taken at their transverse frequencies.", "The remaining notes are on the crystal's structure and ground state.", "The gap of an oxide of Zn, Cd, In or tetravalent Sn in r²SCAN is often half the real one."], "values": {"highest_mode_slope_cm-1_per_GPa": 5.5, "highest_mode_gruneisen_parameter": 1.33, "least_gruneisen_parameter_of_modes_from_50_cm-1": -0.43, "modes": [{"frequency_cm-1": 137, "symmetry": "B3u", "allowed_in": "infrared", "gruneisen_parameter": 3.5, "slope_cm-1_per_GPa": 3.0, "kinetic_energy_and_motion": "Zn 72%"}, {"frequency_cm-1": 147, "symmetry": "B2g", "allowed_in": "Raman", "gruneisen_parameter": 2.2, "slope_cm-1_per_GPa": 2.1, "kinetic_energy_and_motion": "Zn 98%"}, {"frequency_cm-1": 161, "symmetry": "Ag", "allowed_in": "Raman", "gruneisen_parameter": 1.3, "slope_cm-1_per_GPa": 1.4, "kinetic_energy_and_motion": "Zn 93%"}, {"frequency_cm-1": 170, "symmetry": "B2u", "allowed_in": "infrared", "gruneisen_parameter": -0.43, "slope_cm-1_per_GPa": -0.5, "kinetic_energy_and_motion": "Pd 59%, Zn 21%, O 19%"}, {"frequency_cm-1": 173, "symmetry": "B1u", "allowed_in": "infrared", "gruneisen_parameter": 1.4, "slope_cm-1_per_GPa": 1.5, "kinetic_energy_and_motion": "Zn 65%, Pd 20%"}, {"frequency_cm-1": 177, "symmetry": "B3g", "allowed_in": "Raman", "gruneisen_parameter": 0.77, "slope_cm-1_per_GPa": 0.9, "kinetic_energy_and_motion": "Zn 86%"}, {"frequency_cm-1": 192, "symmetry": "B2u", "allowed_in": "infrared", "gruneisen_parameter": 0.13, "slope_cm-1_per_GPa": 0.2, "kinetic_energy_and_motion": "Pd 46%, Zn 29%, O 15%"}, {"frequency_cm-1": 195, "symmetry": "B3u", "allowed_in": "infrared", "gruneisen_parameter": -0.01, "slope_cm-1_per_GPa": 0.0, "kinetic_energy_and_motion": "Mg 58%, O 26%, Pd 15%"}, {"frequency_cm-1": 197, "symmetry": "Au", "allowed_in": "neither Raman nor infrared", "gruneisen_parameter": 0.04, "slope_cm-1_per_GPa": 0.1, "kinetic_energy_and_motion": "Pd 66%, O 18%, Mg 15%"}, {"frequency_cm-1": 300, "symmetry": "B1u", "allowed_in": "infrared", "gruneisen_parameter": 0.99, "slope_cm-1_per_GPa": 1.9, "kinetic_energy_and_motion": "Pd 54%, Mg 41%"}, {"frequency_cm-1": 312, "symmetry": "Au", "allowed_in": "neither Raman nor infrared", "gruneisen_parameter": 0.69, "slope_cm-1_per_GPa": 1.3, "kinetic_energy_and_motion": "Mg 65%, Pd 23%"}, {"frequency_cm-1": 326, "symmetry": "B3u", "allowed_in": "infrared", "gruneisen_parameter": 1.43, "slope_cm-1_per_GPa": 2.9, "kinetic_energy_and_motion": "Mg 66%, O 22%"}, {"frequency_cm-1": 330, "symmetry": "B1g", "allowed_in": "Raman", "gruneisen_parameter": 1.27, "slope_cm-1_per_GPa": 2.6, "kinetic_energy_and_motion": "O 100%"}, {"frequency_cm-1": 347, "symmetry": "B2g", "allowed_in": "Raman", "gruneisen_parameter": 1.73, "slope_cm-1_per_GPa": 3.8, "kinetic_energy_and_motion": "O 99%"}, {"frequency_cm-1": 348, "symmetry": "B1u", "allowed_in": "infrared", "gruneisen_parameter": 1.24, "slope_cm-1_per_GPa": 2.7, "kinetic_energy_and_motion": "Mg 43%, Pd 40%"}, {"frequency_cm-1": 372, "symmetry": "B2u", "allowed_in": "infrared", "gruneisen_parameter": 1.38, "slope_cm-1_per_GPa": 3.2, "kinetic_energy_and_motion": "Mg 66%, Zn 19%"}, {"frequency_cm-1": 376, "symmetry": "Ag", "allowed_in": "Raman", "gruneisen_parameter": 1.65, "slope_cm-1_per_GPa": 3.9, "kinetic_energy_and_motion": "O 95%"}, {"frequency_cm-1": 455, "symmetry": "B3u", "allowed_in": "infrared", "gruneisen_parameter": 1.57, "slope_cm-1_per_GPa": 4.5, "kinetic_energy_and_motion": "O 80%, Mg 18%"}, {"frequency_cm-1": 458, "symmetry": "B1u", "allowed_in": "infrared", "gruneisen_parameter": 1.22, "slope_cm-1_per_GPa": 3.5, "kinetic_energy_and_motion": "Mg 84%"}, {"frequency_cm-1": 458, "symmetry": "B3g", "allowed_in": "Raman", "gruneisen_parameter": 1.19, "slope_cm-1_per_GPa": 3.4, "kinetic_energy_and_motion": "O 93%"}, {"frequency_cm-1": 474, "symmetry": "B2g", "allowed_in": "Raman", "gruneisen_parameter": 1.28, "slope_cm-1_per_GPa": 3.8, "kinetic_energy_and_motion": "O 99%"}, {"frequency_cm-1": 476, "symmetry": "B1u", "allowed_in": "infrared", "gruneisen_parameter": 1.29, "slope_cm-1_per_GPa": 3.9, "kinetic_energy_and_motion": "O 89%"}, {"frequency_cm-1": 481, "symmetry": "Au", "allowed_in": "neither Raman nor infrared", "gruneisen_parameter": 1.18, "slope_cm-1_per_GPa": 3.6, "kinetic_energy_and_motion": "O 88%; stretches Pd–O"}, {"frequency_cm-1": 492, "symmetry": "B3u", "allowed_in": "infrared", "gruneisen_parameter": 1.57, "slope_cm-1_per_GPa": 4.9, "kinetic_energy_and_motion": "O 58%, Mg 39%"}, {"frequency_cm-1": 497, "symmetry": "B1g", "allowed_in": "Raman", "gruneisen_parameter": 1.01, "slope_cm-1_per_GPa": 3.1, "kinetic_energy_and_motion": "O 100%; stretches Pd–O"}, {"frequency_cm-1": 499, "symmetry": "B2u", "allowed_in": "infrared", "gruneisen_parameter": 1.22, "slope_cm-1_per_GPa": 3.8, "kinetic_energy_and_motion": "O 79%, Pd 17%; stretches Pd–O"}, {"frequency_cm-1": 511, "symmetry": "Au", "allowed_in": "neither Raman nor infrared", "gruneisen_parameter": 1.57, "slope_cm-1_per_GPa": 5.0, "kinetic_energy_and_motion": "O 81%, Mg 18%"}, {"frequency_cm-1": 513, "symmetry": "Ag", "allowed_in": "Raman", "gruneisen_parameter": 1.15, "slope_cm-1_per_GPa": 3.7, "kinetic_energy_and_motion": "O 99%; stretches Pd–O"}, {"frequency_cm-1": 517, "symmetry": "B2g", "allowed_in": "Raman", "gruneisen_parameter": 1.63, "slope_cm-1_per_GPa": 5.3, "kinetic_energy_and_motion": "O 100%; stretches Zn–O"}, {"frequency_cm-1": 526, "symmetry": "B2u", "allowed_in": "infrared", "gruneisen_parameter": 1.12, "slope_cm-1_per_GPa": 3.7, "kinetic_energy_and_motion": "O 75%, Pd 23%; stretches Pd–O"}, {"frequency_cm-1": 529, "symmetry": "B3g", "allowed_in": "Raman", "gruneisen_parameter": 0.98, "slope_cm-1_per_GPa": 3.3, "kinetic_energy_and_motion": "O 97%; stretches Pd–O"}, {"frequency_cm-1": 544, "symmetry": "B1u", "allowed_in": "infrared", "gruneisen_parameter": 0.97, "slope_cm-1_per_GPa": 3.3, "kinetic_energy_and_motion": "O 77%, Pd 22%; stretches Pd–O"}, {"frequency_cm-1": 563, "symmetry": "Ag", "allowed_in": "Raman", "gruneisen_parameter": 1.3, "slope_cm-1_per_GPa": 4.6, "kinetic_energy_and_motion": "O 99%; stretches Pd–O and Zn–O"}, {"frequency_cm-1": 582, "symmetry": "B3u", "allowed_in": "infrared", "gruneisen_parameter": 1.42, "slope_cm-1_per_GPa": 5.2, "kinetic_energy_and_motion": "O 78%, Pd 19%; stretches Pd–O and Zn–O"}, {"frequency_cm-1": 584, "symmetry": "B1u", "allowed_in": "infrared", "gruneisen_parameter": 1.61, "slope_cm-1_per_GPa": 5.9, "kinetic_energy_and_motion": "O 88%; stretches Pd–O and Zn–O"}, {"frequency_cm-1": 602, "symmetry": "B3g", "allowed_in": "Raman", "gruneisen_parameter": 1.27, "slope_cm-1_per_GPa": 4.8, "kinetic_energy_and_motion": "O 95%; stretches Zn–O and Pd–O"}, {"frequency_cm-1": 615, "symmetry": "B2u", "allowed_in": "infrared", "gruneisen_parameter": 1.46, "slope_cm-1_per_GPa": 5.7, "kinetic_energy_and_motion": "O 80%; stretches Zn–O and Pd–O"}, {"frequency_cm-1": 648, "symmetry": "Ag", "allowed_in": "Raman", "gruneisen_parameter": 1.2, "slope_cm-1_per_GPa": 4.9, "kinetic_energy_and_motion": "O 99%; stretches Zn–O"}, {"frequency_cm-1": 661, "symmetry": "B1u", "allowed_in": "infrared", "gruneisen_parameter": 1.33, "slope_cm-1_per_GPa": 5.5, "kinetic_energy_and_motion": "O 88%; stretches Zn–O"}], "bulk_modulus_GPa": 159, "percent_change_of_axes_for_1_percent_of_volume": {"a": 0.4, "b": 0.24, "c": 0.36}}, "structure": {"cell": {"a": 5.909, "b": 6.044, "c": 8.466}, "sites": [["Mg", "4c", 0.25, 0.25, 0.25], ["Zn", "4e", 0, 0.25, 0.6468], ["Pd", "4a", 0, 0, 0], ["O", "8h", 0, 0.0209, 0.2368], ["O", "8i", 0.2274, 0.25, 0.0026]], "relaxed_in": "r²SCAN", "starting_structure": "a calculated one from the Alexandria database"}, "ground_state": {"method": "r²SCAN", "program": "dft", "energy_above_hull_meV_per_atom": 0, "magnetic_order": "none"}, "notes_on_the_results": {"notes": ["A separate calculation of its harmonic spectrum, by frozen waves, found no imaginary mode at its own wavevectors."]}, "run_times": {"this_property": ["r²SCAN relaxation in a fixed cell, 6 runs (14 atoms, 288 k-points): from 9 s (1 step) to 14 s (4 steps) on 16 vCPUs (AMD EPYC), summing to 72 s.", "r²SCAN DFPT Γ-point phonons with their ground state, 3 runs (14 atoms, 144 k-points): 17 to 52 s each on 16 vCPUs, summing to 1.9 min.", "Together these used 49 vCPU-minutes."]}}